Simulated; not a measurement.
{"formula": "MnAu3", "space_group": "I4/mmm", "property": "relaxed structure and formation energy", "method": {"name": "r²SCAN", "program": "our DFT code", "known_error": "On magnetic metals in our tests, it missed measured formation enthalpies by 0.08 eV per atom and volumes by 2% on average. Its competing phases and elements may have used any of our builds. Put on one zero, their energies agreed within 0.13 meV per atom in nine of ten, but about one magnetic run in fifty ended in another state."}, "notes": ["A learned potential took the relaxation's first steps, and DFT finished it. No distortion of lower symmetry was looked for, except any that an order of spins or orbitals brings, so the crystal may be unstable against one.", "The values with spin–orbit coupling rest on a further run, with no atom moved and the spins started along c. All the others leave it out. In our tests on six compounds, our DFT code and VASP differed by 0.01 eV per atom on average in the coupling's effect on the formation energy.", "The hull is built from a list of measured and predicted phases of these elements, in the same method. Most of those were relaxed by a learned potential and then loosely by DFT, which in a few left the potential's cell as it was.", "In our tests the cohesive energies of 22 transition metals missed by 0.4 eV per atom on average, and a compound carries its elements' errors in proportion.", "The states at the Fermi level are averaged over about 0.1 eV.", "A label such as Au1 counts that element's sites, in the structure's order.", "The formation energy is relative to antiferromagnetic δ-Mn (lower in r²SCAN than its usual form) and fcc Au.", "r²SCAN can give a metal moments that are too large, or that the real one lacks, and can choose the wrong order."], "caution": "Some of these results are doubtful; see the notes after them.", "structure": {"cell": {"a": 4.091, "c": 8.123}, "sites": [["Mn", "2a", 0, 0, 0], ["Au", "2b", 0, 0, 0.5], ["Au", "4d", 0, 0.5, 0.25]], "relaxed_in": "r²SCAN", "before_relaxation": {"source": "a calculated one from the Alexandria database", "space_group": "I4/mmm", "cell": {"a": 4.113, "c": 8.17}, "sites": [["Mn", "2a", 0, 0, 0], ["Au", "2b", 0, 0, 0.5], ["Au", "4d", 0, 0.5, 0.25]]}}, "values": {"formation_energy_eV_per_atom": -0.221, "energy_above_hull_meV_per_atom": 16, "cohesive_energy_eV_per_atom": 3.6, "band_gap_eV": 0.0, "states_at_fermi_level_per_eV_per_atom": 0.35, "unenhanced_sommerfeld_coefficient_mJ_per_K2_per_mol_of_atoms": 0.82, "density_g_per_cm3": 15.77, "volume_Å3_per_atom": 17.0, "magnetic_order": "antiferromagnetic", "kind_of_order_is_decided_in_this_method": true, "net_moment_μB_per_formula_unit": 0.0, "formation_energy_with_spin_orbit_eV_per_atom": -0.232, "band_gap_with_spin_orbit_eV": 0.0, "states_at_fermi_level_with_spin_orbit_per_eV_per_atom": 0.36, "dimensions_of_bonding": 3, "is_polar": false, "nearest_neighbours_Å": {"Au–Au": 2.88, "Mn–Au": 2.88}, "neighbours": {"Mn": "12 Au (8 at 2.88 and 4 at 2.89 Å) [cuboctahedron]", "Au1": "8 Au at 2.88 Å and 4 Mn at 2.89 Å [cuboctahedron]", "Au2": "4 Mn at 2.88 Å and 8 Au (4 at 2.88 and 4 at 2.89 Å) [cuboctahedron]"}, "lowest_mixture_of_other_formulas": [{"formula": "MnAu4", "space_group": "I4/m", "share_of_atoms": 0.625, "formation_energy_eV_per_atom": -0.199, "structure_is_from": "the Materials Project"}, {"formula": "MnAu2", "space_group": "I4/mmm", "share_of_atoms": 0.375, "formation_energy_eV_per_atom": -0.299, "structure_is_from": "the Materials Project"}], "energy_above_that_mixture_meV_per_atom": 16}, "notes_on_the_results": {"notes": ["Another structure of this formula, one from OQMD in space group Pmmn, lies 6 meV per atom below the crystal. That structure has a formation energy of −0.227 eV per atom and 17.0 Å³ per atom, and is listed with 8 atoms in its primitive cell. On its own mesh of k-points, that structure's gap is zero in r²SCAN.", "In its magnetic order, a distortion strains the crystal by up to 0.5%, which is averaged out in the structure that is given."]}, "run_times": {"relaxation_and_ground_state": ["The learned potential PET-OMat, first guess at the structure, which DFT may not use (4 atoms): 11 s on 4 vCPUs (AMD EPYC).", "Our DFT code, r²SCAN single point, 7 runs (spin-polarised): from 4 s (4 atoms, 128 k-points) to 19 s (8 atoms, 432 k-points, light settings) on 4 vCPUs (AMD EPYC), summing to 82 s.", "Our DFT code, r²SCAN single point, 4 runs (spin-polarised): from 9 s (8 atoms, 500 k-points, light settings) to 33 s (8 atoms, 1,600 k-points) on 16 vCPUs (AMD EPYC), summing to 77 s.", "Our DFT code, r²SCAN relaxation (4 atoms, 600 k-points, spin-polarised, 8 steps): 13 s on 4 vCPUs (AMD EPYC).", "Our DFT code, r²SCAN relaxation, 3 runs (spin-polarised): from 13 s (4 atoms, 3,200 k-points, 6 steps) to 59 s (8 atoms, 1,600 k-points, 6 steps) on 16 vCPUs (AMD EPYC), summing to 90 s.", "Our DFT code, r²SCAN single point with band energies (8 atoms, 1,600 k-points, bands at 482 k-points, spin-polarised): 59 s on 16 vCPUs (AMD EPYC).", "Our DFT code, r²SCAN single point with density of states (8 atoms, 189 k-points, 1,512-point k-mesh for the density of states, spin-polarised): 17 s on 16 vCPUs (AMD EPYC).", "Our DFT code, r²SCAN+SOC single point with density of states (8 atoms, 189 k-points, 1,512-point k-mesh for the density of states): 62 s on 16 vCPUs (AMD EPYC).", "Together these used 88 vCPU-minutes."]}}